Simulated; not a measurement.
{"material": "amorphous Si₅₈Li₂₂B₂₀ oxide", "family": "silicate glasses and oxynitrides", "design": {"base": "Si", "second": "B", "second_percent": 20, "third": "Li", "third_percent": 22, "fourth": null, "fourth_percent": 0, "nitrogen": 0}, "nominal_atomic_percent": {"B": 7.78, "Li": 8.56, "O": 61.09, "Si": 22.57}, "method": "One cell of this glass, which learned potentials quenched from the melt and DFT then relaxed. One cell's values scatter about the glass's. Springs kept the hot anions from pairing. So fast a quench leaves more disorder than a real glass has, and the composition may really crystallise or unmix. VASP then calculated the cells in r²SCAN+rVV10 at one k-point, without spin. A cell counts as relaxed if no force is over 0.15 eV/Å. A learned potential proposes how the ions follow a strain or a field, and directions in which it slides are pinned. That can leave one cell's modulus a fifth too high. The moduli are Voigt's averages, an upper bound. Neighbours are counted within 1.32 times the cation's usual distance to its three nearest anions, and their means are over the cations. The mean bond length averages each kind of bond's median. The formation energy is from the elements' crystals and molecules, whose runs had their own cutoff and k-meshes, with no correction. The electrons' responses are plain r²SCAN's. The spectrum is of independent electrons on a finer mesh, with the empty bands raised by HSE06's shift. Tauc's line is fitted where α is 30,000 to 200,000 per cm, and no gap is given where it ends well below the cells' lowest transitions. The index is at 633 nm, from ε∞ in a finite field, with that spectrum's dispersion.", "check_against_measurements": {"summary": "Against measurements on dense films and bulk glasses of oxides and oxynitrides, this method's mean error, and its root-mean-square error in a change, were: density 1% low and 5% (45 cases); Young's modulus 18% low and 21% (29 cases); index 1% high and 3% (34 cases); dielectric constant κ 3% low and 37% (76 cases); Tauc gap 13% low and 23% (31 cases, and 1 with no value). Over amorphous materials of all sorts, they were 1% high and 2% for 50 bond lengths, and 1% high and 13% for 53 coordination numbers. No formation energy or thermal conductivity was compared.", "properties": {"density": {"bar": "met", "least_change_taken_as_resolved": "12%"}, "Young's modulus": {"bar": "missed, with an error in a change of 21% (23% among films), against a bar of 11% and 64% for predicting no change", "least_change_taken_as_resolved": "26%"}, "refractive index": {"bar": "missed, with an error in a change of 4.1% among films, against a bar of 3.5% and 19% for predicting no change", "least_change_taken_as_resolved": "7%"}, "dielectric constant κ": {"bar": "missed, with an error in a change of 37% (45% among films), against a bar of 15% and 90% for predicting no change", "least_change_taken_as_resolved": "57%"}, "Tauc gap": {"bar": "missed, with an error in a change of 23%, against a bar of 9% and 39% for predicting no change", "least_change_taken_as_resolved": "26%"}, "mean bond length": {"bar": "missed, with an error in a change of 2.7% among films, against a bar of 2% and 22% for predicting no change", "least_change_taken_as_resolved": "4%"}, "mean coordination number": {"bar": "missed, with an error in a change of 13% (15% among films), against a bar of 10% and 69% for predicting no change", "least_change_taken_as_resolved": "17%"}}}, "atoms_in_the_cell": {"B": 8, "Li": 8, "O": 60, "Si": 22}, "density_g_per_cm3": 2.115, "youngs_modulus_gpa": 55.202, "mean_coordination": 3.737, "mean_bond_length_angstrom": 1.657, "formation_energy_ev_per_atom": -2.794, "static_dielectric_constant": 4.602, "refractive_index": 1.469, "tauc_gap_ev": 6.991, "bulk_modulus_gpa": 31.397, "shear_modulus_gpa": 22.868, "electronic_dielectric_constant": 2.135, "hse06_gap_between_levels_at_gamma_ev": 5.944, "failures": [], "structure_from_the_learned_potential": {"cubic_cell_side_angstrom": 11.055, "positions_angstrom": {"B": [[3.121, 9.596, 7.405], [5.449, 9.012, 7.979], [5.174, 5.978, 6.698], [0.783, 4.47, 1.799], [8.316, 8.206, 5.352], [7.088, 9.928, 6.311], [5.626, 9.621, 1.151], [1.26, 9.144, 8.985]], "Li": [[4.1, 10.151, 5.077], [5.672, 6.516, 9.306], [3.68, 8.573, 10.146], [1.689, 6.474, 9.061], [8.713, 2.773, 9.335], [7.196, 4.287, 7.497], [4.986, 4.942, 3.859], [7.691, 7.289, 7.552]], "O": [[2.413, 7.239, 10.564], [5.224, 8.922, 4.44], [10.375, 3.133, 8.717], [4.248, 3.729, 8.853], [8.084, 9.562, 5.472], [8.432, 6.367, 2.009], [7.09, 3.789, 3.657], [6.979, 9.392, 1.195], [1.771, 4.542, 8.267], [6.322, 6.583, 0.36], [9.357, 10.061, 0.069], [4.06, 3.489, 4.08], [2.452, 9.565, 6.209], [6.251, 5.971, 7.51], [1.992, 1.816, 4.454], [5.115, 1.921, 10.511], [8.542, 3.868, 5.921], [10.655, 5.131, 1.997], [8.661, 10.942, 2.456], [6.343, 2.676, 5.987], [0.663, 9.84, 9.991], [10.636, 5.059, 6.882], [4.291, 1.112, 5.43], [1.84, 7.348, 2.165], [10.968, 3.381, 4.874], [7.307, 4.273, 0.965], [10.738, 1.245, 3.379], [6.097, 2.141, 1.896], [5.085, 10.871, 1.046], [8.558, 5.971, 10.366], [4.767, 8.552, 1.134], [3.925, 6.05, 1.262], [7.507, 7.452, 4.568], [6.595, 0.117, 6.22], [5.145, 1.45, 7.973], [1.184, 9.211, 4.039], [9.642, 5.547, 4.344], [5.24, 6.348, 5.358], [2.547, 9.562, 8.645], [4.468, 9.725, 7.277], [1.66, 5.001, 0.911], [8.757, 2.472, 2.115], [3.897, 5.604, 7.13], [5.224, 8.314, 9.07], [8.332, 1.609, 4.501], [0.735, 8.055, 8.383], [6.704, 9.034, 7.321], [5.699, 6.707, 2.942], [6.912, 3.197, 8.961], [3.066, 3.097, 6.526], [0.443, 9.489, 1.526], [0.666, 7.425, 6.012], [10.427, 7.633, 3.036], [10.423, 7.702, 10.963], [9.197, 7.566, 6.134], [7.395, 0.69, 0.182], [10.841, 9.569, 6.549], [9.439, 7.544, 8.433], [1.059, 3.31, 2.454], [10.98, 5.64, 9.42]], "Si": [[0.688, 2.461, 3.787], [5.886, 7.52, 4.373], [9.875, 6.742, 9.785], [10.521, 7.983, 7.122], [7.573, 2.953, 4.988], [9.156, 1.26, 3.139], [5.436, 2.627, 9.077], [7.72, 5.809, 0.68], [5.885, 1.171, 0.619], [3.244, 4.207, 7.665], [5.556, 1.3, 6.437], [1.029, 8.972, 5.637], [10.765, 9.273, 0.109], [10.011, 4.507, 5.51], [3.376, 2.48, 5.031], [0.112, 4.407, 8.321], [9.791, 6.167, 2.874], [5.182, 7.002, 1.453], [2.389, 6.458, 0.885], [7.299, 3.19, 2.146], [8.134, 10.532, 0.982], [0.748, 8.409, 2.699]]}}, "structure_relaxed_by_dft": {"cubic_cell_side_angstrom": 11.052, "positions_angstrom": {"B": [[3.133, 9.598, 7.401], [5.472, 9.019, 7.975], [5.181, 5.981, 6.696], [0.763, 4.477, 1.8], [8.33, 8.208, 5.335], [7.109, 9.939, 6.295], [5.614, 9.61, 1.162], [1.269, 9.129, 8.978]], "Li": [[4.09, 10.149, 5.058], [5.696, 6.524, 9.321], [3.695, 8.616, 10.157], [1.695, 6.451, 9.069], [8.718, 2.675, 9.282], [7.203, 4.292, 7.501], [4.993, 4.959, 3.872], [7.703, 7.296, 7.544]], "O": [[2.408, 7.259, 10.564], [5.239, 8.928, 4.423], [10.39, 3.107, 8.696], [4.247, 3.723, 8.85], [8.095, 9.567, 5.446], [8.413, 6.374, 2.008], [7.081, 3.804, 3.66], [6.969, 9.377, 1.208], [1.774, 4.549, 8.264], [6.306, 6.576, 0.352], [9.338, 10.04, 0.071], [4.064, 3.495, 4.087], [2.462, 9.566, 6.203], [6.257, 5.977, 7.515], [1.985, 1.823, 4.464], [5.107, 1.919, 10.516], [8.534, 3.881, 5.926], [10.63, 5.137, 1.998], [8.653, 10.942, 2.46], [6.331, 2.689, 5.998], [0.641, 9.822, 9.966], [10.627, 5.078, 6.892], [4.292, 1.109, 5.43], [1.838, 7.346, 2.172], [10.964, 3.392, 4.885], [7.288, 4.273, 0.968], [10.728, 1.247, 3.395], [6.098, 2.128, 1.912], [5.074, 10.859, 1.048], [8.547, 5.973, 10.364], [4.751, 8.54, 1.142], [3.91, 6.037, 1.257], [7.512, 7.444, 4.565], [6.613, 0.133, 6.22], [5.143, 1.441, 7.976], [1.191, 9.218, 4.032], [9.633, 5.56, 4.351], [5.248, 6.356, 5.356], [2.558, 9.557, 8.642], [4.483, 9.719, 7.261], [1.631, 5.014, 0.9], [8.755, 2.481, 2.121], [3.902, 5.593, 7.115], [5.25, 8.328, 9.074], [8.315, 1.622, 4.501], [0.759, 8.032, 8.367], [6.723, 9.041, 7.308], [5.695, 6.699, 2.937], [6.915, 3.184, 8.963], [3.062, 3.086, 6.531], [0.442, 9.492, 1.519], [0.68, 7.419, 5.99], [10.416, 7.642, 3.036], [10.431, 7.688, 10.967], [9.207, 7.573, 6.134], [7.382, 0.679, 0.185], [10.853, 9.565, 6.553], [9.458, 7.53, 8.431], [1.044, 3.322, 2.464], [10.974, 5.619, 9.427]], "Si": [[0.68, 2.467, 3.793], [5.892, 7.518, 4.363], [9.876, 6.729, 9.791], [10.536, 7.973, 7.118], [7.561, 2.968, 4.994], [9.147, 1.264, 3.144], [5.434, 2.62, 9.082], [7.707, 5.806, 0.681], [5.873, 1.166, 0.629], [3.245, 4.203, 7.662], [5.558, 1.3, 6.438], [1.038, 8.974, 5.627], [10.756, 9.269, 0.105], [10.005, 4.52, 5.517], [3.375, 2.478, 5.032], [0.115, 4.398, 8.317], [9.773, 6.176, 2.876], [5.167, 6.988, 1.451], [2.375, 6.462, 0.885], [7.291, 3.19, 2.151], [8.121, 10.519, 0.991], [0.744, 8.415, 2.695]]}}, "run_times": ["melt and quench on the learned potential PET-MAD-S 1.6 (with VASP's single points, to correct its pressure), 6 runs (97 to 100 atoms): 3,934 to 5,098 s each on 4 vCPUs (Intel Xeon).", "r²SCAN+rVV10 relaxation in VASP, 6 runs (97 to 100 atoms): 182 to 364 s each on 16 vCPUs (AMD EPYC).", "r²SCAN response to a field in VASP, 4 runs (98 to 100 atoms): 695 to 961 s each on 16 vCPUs (AMD EPYC, Intel Xeon).", "r²SCAN response to a field in VASP (again, by damped steps, as the Born charges had missed their sum rule), 2 runs (98 atoms): 816 to 888 s each on 16 vCPUs (AMD EPYC, Intel Xeon).", "r²SCAN+rVV10 force constants in VASP, 4 runs (98 to 100 atoms): 299 to 426 s each on 16 vCPUs (AMD EPYC, Intel Xeon).", "r²SCAN+rVV10 elastic constants in VASP, 6 runs (97 to 100 atoms): 494 to 653 s each on 16 vCPUs (AMD EPYC, Intel Xeon).", "HSE06 levels in VASP, 4 runs (98 to 100 atoms): 50 to 108 s each on 16 vCPUs (AMD EPYC, Intel Xeon).", "r²SCAN optical spectrum in VASP, 4 runs (98 to 100 atoms): 212 to 631 s each on 16 vCPUs (AMD EPYC, Intel Xeon)."]}